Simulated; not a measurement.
{"formula": "Mg8PtAg2", "space_group": "C2/m", "property": "relaxed structure and formation energy", "method": {"name": "r²SCAN", "program": "dft", "known_error": "On alloys and other crystals with few anions or none in our tests, it missed measured formation enthalpies by 0.05 eV per atom and volumes by 1.5% on average. Its competing phases and elements may have used any of our builds. Put on one zero, their energies agreed within 0.13 meV per atom in nine of ten, but about one magnetic run in fifty ended in another state."}, "notes": ["A learned potential took the relaxation's first steps, and DFT finished it. No distortion of lower symmetry was looked for, except any that an order of spins or orbitals brings, so the crystal may be unstable against one.", "The values with spin–orbit coupling rest on a further run, with no atom moved. All the others leave it out.", "The hull is built from a list of measured and predicted phases of these elements, in the same method. Most of those were relaxed by a learned potential and then loosely by DFT, which in a few left the potential's cell as it was.", "In our tests the cohesive energies of 22 transition metals missed by 0.4 eV per atom on average, and a compound carries its elements' errors in proportion.", "The states at the Fermi level are averaged over about 0.1 eV.", "A label such as Mg1 counts that element's sites, in the structure's order.", "The formation energy is relative to hcp Mg, fcc Pt and fcc Ag.", "Our list of phases has no other structure of this formula, so none was compared."], "values": {"formation_energy_eV_per_atom": -0.277, "energy_above_hull_meV_per_atom": 39, "cohesive_energy_eV_per_atom": 2.56, "band_gap_eV": 0.0, "states_at_fermi_level_per_eV_per_atom": 0.33, "unenhanced_sommerfeld_coefficient_mJ_per_K2_per_mol_of_atoms": 0.77, "density_g_per_cm3": 4.67, "volume_Å3_per_atom": 19.56, "magnetic_order": "none", "formation_energy_with_spin_orbit_eV_per_atom": -0.272, "band_gap_with_spin_orbit_eV": 0.0, "states_at_fermi_level_with_spin_orbit_per_eV_per_atom": 0.33, "dimensions_of_bonding": 3, "is_polar": false, "nearest_neighbours_Å": {"Mg–Pt": 2.66, "Mg–Ag": 2.81}, "neighbours": {"Mg1": "1 Pt at 2.66 Å, 3 Ag (2 at 2.81 and 1 at 3.50 Å) and 6 Mg at 2.99 to 3.09 Å", "Mg2": "1 Pt at 2.67 Å, 3 Ag (1 at 2.81 and 2 at 2.95 Å) and 6 Mg at 3.01 to 3.07 Å", "Mg3": "3 Ag (1 at 2.83 and 2 at 3.01 Å) and 8 Mg at 3.01 to 3.12 Å", "Mg4": "2 Pt at 2.82 Å, 2 Ag at 2.83 and 3.36 Å and 8 Mg at 2.99 to 3.50 Å", "Pt": "8 Mg (2 at 2.66, 2 at 2.67 and 4 at 2.82 Å) [distorted cube]", "Ag": "11 Mg at 2.81 to 3.50 Å"}, "lowest_mixture_of_other_formulas": [{"formula": "Mg2Ag", "space_group": "Fd-3m", "share_of_atoms": 0.386, "formation_energy_eV_per_atom": -0.16, "structure_is_from": "Alexandria"}, {"formula": "Mg3Pt", "space_group": "P6_3cm", "share_of_atoms": 0.364, "formation_energy_eV_per_atom": -0.62, "structure_is_from": "the Materials Project"}, {"formula": "Mg26Ag7", "space_group": "Fm-3", "share_of_atoms": 0.25, "formation_energy_eV_per_atom": -0.117, "structure_is_from": "the Materials Project"}], "energy_above_that_mixture_meV_per_atom": 39}, "structure": {"cell": {"a": 15.223, "b": 4.64, "c": 6.606, "beta": 112.73}, "sites": [["Mg", "4i", 0.1075, 0, 0.4272], ["Mg", "4i", 0.1604, 0, 0.9253], ["Mg", "4i", 0.3174, 0, 0.756], ["Mg", "4i", 0.4807, 0, 0.221], ["Pt", "2a", 0, 0, 0], ["Ag", "4i", 0.3175, 0, 0.3273]], "relaxed_in": "r²SCAN", "before_relaxation": {"source": "a calculated one from the Alexandria database", "space_group": "C2/m", "cell": {"a": 15.231, "b": 4.65, "c": 6.754, "beta": 113.45}, "sites": [["Mg", "4i", 0.1048, 0, 0.4287], ["Mg", "4i", 0.1618, 0, 0.925], ["Mg", "4i", 0.3187, 0, 0.7552], ["Mg", "4i", 0.4793, 0, 0.2191], ["Pt", "2a", 0, 0, 0], ["Ag", "4i", 0.3177, 0, 0.331]]}}, "notes_on_the_results": {"notes": ["No moments survive from a start with parallel spins."]}, "run_times": {"relaxation_and_ground_state": ["The learned potential PET-MAD, first guess at the structure, which DFT may not use (11 atoms): 13 s on 4 vCPUs (AMD EPYC).", "r²SCAN single point, 2 runs (11 atoms): 11 s (48 k-points, spin-polarised) and 14 s (160 k-points, light settings) on 4 vCPUs (AMD EPYC).", "r²SCAN single point, 2 runs (11 atoms): 7 s (160 k-points, spin-polarised, light settings) and 10 s (432 k-points) on 16 vCPUs (AMD EPYC).", "r²SCAN relaxation, 2 runs (11 atoms): 11 s (200 k-points, 5 steps) and 18 s (432 k-points, 4 steps) on 16 vCPUs (AMD EPYC).", "r²SCAN single point with band energies (11 atoms, 243 k-points, bands at 282 k-points): 12 s on 16 vCPUs (AMD EPYC).", "r²SCAN single point with density of states (11 atoms, 100 k-points, 800-point k-mesh for the density of states): 10 s on 16 vCPUs (AMD EPYC).", "r²SCAN+SOC single point with density of states (11 atoms, 100 k-points, 800-point k-mesh for the density of states): 33 s on 16 vCPUs (AMD EPYC).", "Together these used 29 vCPU-minutes."]}}